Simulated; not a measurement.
{"formula": "Hg3AsSe4I", "space_group": "P6_3mc", "property": "band gap", "method": {"name": "HSE06, without phonons or spin–orbit coupling, but for the values that name the coupling", "program": "dft", "known_error": "In our tests on 150 semiconductors to which it gave 1 to 4 eV, HSE06 missed the measured gap by 0.3 eV on average, and was up to about 1 eV too narrow in ionic ones."}, "notes": ["HSE06's band edges were sought on its k-mesh, at points where the ground state's bands lie at or near their edges, and where its own levels pointed to a narrower gap. So a place that symmetry doesn't fix is usually taken from those bands, and is only rough.", "The change that spin–orbit coupling makes to the gap is from HSE06 made self-consistent with it.", "HSE06's band edges weren't searched for again with the coupling, so its gap with that may really be narrower.", "In our tests on 16 gaps under 4 eV, HSE06 with the coupling was 0.2 eV narrower than measured on average, and it can be 1 eV narrower in an ionic crystal.", "Coordinates of k are in the reciprocal axes of the conventional cell."], "caution": "The crystal's structure or ground state is in some doubt; see the notes after the results.", "structure": {"cell": {"a": 7.75, "c": 9.986}, "sites": [["Hg", "6c", 0.4965, 0.5035, 0], ["As", "2a", 0, 0, 0.011], ["Se", "2b", "1/3", "2/3", 0.1381], ["Se", "6c", 0.1509, 0.8491, 0.3788], ["I", "2b", "1/3", "2/3", 0.7211]], "relaxed_in": "r²SCAN+rVV10", "starting_structure": "a measured one from the Crystallography Open Database"}, "values": {"band_gap_eV": 2.04, "gap_type": "indirect", "valence_top_at": "near k = (0.2, 0.2, 0)", "conduction_bottom_at": "near k = (0, 0, 0.27)", "least_direct_gap_eV": 2.09, "least_direct_gap_at": "near k = (0, 0, 0.27)", "band_gap_with_spin_orbit_eV": 1.91, "gap_type_with_spin_orbit": "direct, or nearly so", "least_direct_gap_with_spin_orbit_eV": 1.91}, "measured": ["The measured optical gap is 2.13 eV, taken as an indirect gap, at an unstated temperature, from a Tauc plot of absorption, on a single crystal, taken here to be of the form with space group P6_3mc (Chen et al., Materials Horizons, 2023).", "A measured optical gap includes the effect of vibrations, which usually narrow it, by as much as 1 eV in the widest gaps. The exciton's binding lowers it too, and only some calculations include that. It can lie above a calculated one where the gap is indirect or forbidden, or where it is read from a Tauc plot, which depends on the kind of transition that is assumed."], "ground_state": {"method": "r²SCAN+rVV10", "program": "dft", "energy_above_hull_meV_per_atom": 0, "band_gap_eV": 1.56, "band_gap_with_spin_orbit_eV": 1.43, "magnetic_order": "none"}, "notes_on_the_results": {"notes": ["The remaining notes are on the crystal's structure and ground state.", "The ground state's band edges weren't searched for again with spin–orbit coupling, so its gap with that may be too wide."]}, "run_times": {"this_property": ["HSE06 single point with band energies, 2 runs (18 atoms): 49 s (18 k-points, bands at 2 k-points) and 1.9 min (3×3×3 k-mesh, bands at 7 k-points) on 16 vCPUs (AMD EPYC).", "HSE06+SOC single point with band energies (18 atoms, 18 k-points, bands at 2 k-points): 4.9 min on 32 vCPUs (AMD EPYC).", "Together these used 3.4 vCPU-hours."]}}